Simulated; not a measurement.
{"formula": "KGd(SO4)2·H2O", "space_group": "P2_1/c", "property": "magnetic ground state among collinear orders", "method": {"name": "r²SCAN", "program": "dft", "known_error": "On compounds whose moments are Gd's in our tests, it told rightly whether a magnet has a net moment or is an antiferromagnet in 74 of 88, and gave a net moment to 14 of the 68 antiferromagnets. Its competing phases and elements may have used any of our builds. Put on one zero, their energies agreed within 0.13 meV per atom in nine of ten, but about one magnetic run in fifty ended in another state."}, "notes": ["The moments are spins alone, and a site's is that within a sphere whose radius is about 0.4 of its atom's shortest bond.", "This is the lowest state found from 13 collinear starts.", "The gap in r²SCAN is typically 20 to 30% too narrow, by our tests."], "caution": "Some of these results are doubtful; see the notes after them.", "structure": {"cell": {"a": 10.18, "b": 8.283, "c": 10.354, "beta": 118.96}, "sites": [["K", "4e", 0.2075, 0.1702, 0.1853], ["Gd", "4e", 0.2546, 0.6421, 0.0407], ["H", "4e", 0.3201, 0.5136, 0.4783], ["H", "4e", 0.4381, 0.5502, 0.6381], ["S", "4e", 0.051, 0.635, 0.1835], ["S", "4e", 0.4932, 0.206, 0.5959], ["O", "4e", 0.0596, 0.7407, 0.5838], ["O", "4e", 0.0827, 0.7067, 0.3257], ["O", "4e", 0.102, 0.0657, 0.3839], ["O", "4e", 0.1626, 0.5099, 0.2014], ["O", "4e", 0.3356, 0.5762, 0.564], ["O", "4e", 0.3774, 0.6173, 0.8995], ["O", "4e", 0.4006, 0.0938, 0.6298], ["O", "4e", 0.4043, 0.2143, 0.9542], ["O", "4e", 0.4466, 0.6727, 0.283]], "relaxed_in": "r²SCAN", "starting_structure": "a calculated one from the Materials Project"}, "values": {"magnetic_order": "ferromagnetic", "kind_of_order_is_decided_in_this_method": false, "net_moment_μB_per_formula_unit": 7.0, "magnetisation_T": 0.43, "site_moments_μB": {"Gd": 6.88}}, "ground_state": {"method": "r²SCAN", "program": "dft", "energy_above_hull_meV_per_atom": 0}, "notes_on_the_results": {"notes": ["The lowest orders that were compared lie within 1 meV per magnetic atom of each other, so in this method the crystal would order only below about 10 K, if at all, unless other pairs of spins couple more strongly.", "The magnetic order is undecided, since the lowest states are too close to rank with confidence. One of them has opposed spins and no net moment, and the values are for another."]}}